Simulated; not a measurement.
{"formula": "YSc2As", "space_group": "Cmcm", "property": "magnetic moments under pressure", "method": {"name": "r²SCAN, from cells of slightly less and more volume with the shape and atoms relaxed, at 0 K", "program": "dft", "known_error": "In our tests of r²SCAN on three strongly magnetic metals, the net moment's fall with pressure was within 12% of the measured one in two of them, but three times too small in YFe₂, and in 29 crystals whose d ln m/d ln V was 1 or more, another meta-GGA found no magnetic order in half, and typically differed by a factor of two in the rest."}, "notes": ["The remaining notes are on the crystal's structure and ground state.", "r²SCAN can give a metal moments that are too large, or that the real one lacks, and can choose the wrong order."], "structure": {"cell": {"a": 3.903, "b": 11.247, "c": 8.53}, "sites": [["Y", "4c", 0, 0.0592, 0.25], ["Sc", "8f", 0, 0.3577, 0.0533], ["As", "4c", 0, 0.7608, 0.25]], "relaxed_in": "r²SCAN", "starting_structure": "a calculated one from the Alexandria database"}, "values": {"log_moment_slope_with_log_volume": 1.21, "hydrostatic_bulk_modulus_GPa": 71.9}, "ground_state": {"method": "r²SCAN", "program": "dft", "energy_above_hull_meV_per_atom": 53, "magnetic_order": "antiferromagnetic"}, "notes_on_the_results": {"notes": ["With 2% less and more volume (steps of 0.02 in ln V), and the shape and atoms relaxed, in the same magnetic order, the pressure changes by +1.50 and −1.38 GPa, which is a bulk modulus of 71.9 GPa. Each 1% of volume changes a by 0.31%, b by 0.38% and c by 0.32%.", "The integral of the spin density's size, which is 0.56 μB per atom, changes by −2.26% when squeezed and by +2.56% when stretched, so d ln m/d ln V is 1.21."]}, "run_times": {"this_property": ["r²SCAN relaxation in a fixed cell, 6 runs (16 atoms, 264 k-points, spin-polarised): from 61 s to 2.2 min (both of those: 3 steps) on 16 vCPUs (AMD EPYC), summing to 9.7 min."]}}